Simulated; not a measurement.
{"formula": "LuCuO2", "space_group": "P6_3/mmc", "property": "infrared spectrum", "method": {"name": "r²SCAN, from the harmonic vibrations at Γ and the Born charges", "program": "our DFT code", "known_error": "In our tests of r²SCAN on 200 measured infrared and Raman lines of 41 crystals, half of the frequencies were within 1.6% and nine in ten within 7%, soft ones worst, but no intensity was compared with a measurement."}, "notes": ["By symmetry, the optical modes are A1g + E1g + 2E2g, seen in Raman spectra alone; 2A2u + 2E1u, seen in infrared spectra alone; and 2B1g + 2B2u + 2E2u, seen in neither.", "Only a few kinds of bond are examined in naming a mode's motion, so it may also stretch others.", "The lines are at their harmonic, transverse frequencies. Stability away from Γ wasn't calculated. Intensities are areas, averaged over directions and for a mole of the formula as it's written. A relative one has the largest as 100, and is null where symmetry forbids the line. Brackets give the direction of the field that is absorbed. Only the main shares of the kinetic energy are given.", "The remaining notes are on the crystal's structure and ground state.", "r²SCAN binds monovalent Cu in oxides too weakly against divalent Cu and the metal, by about 0.1 eV for each Cu atom in our test against measurement. So it makes Cu₂O unstable against CuO and Cu, though the real one is stable.", "r²SCAN puts Cu's and Ag's filled d levels too high, so such a compound's gap is typically 0.8 to 1.5 eV too narrow, and can close."], "values": {"infrared_active_lines": 4, "strongest_line_cm-1": 319, "its_intensity_km_per_mol": 1249, "total_intensity_km_per_mol": 2056, "highest_polar_longitudinal_frequency_cm-1": 723, "lines": [{"frequency_cm-1": 29, "symmetry": "E2u", "relative_intensity": null, "raman_active": false, "kinetic_energy": "Lu 86%"}, {"frequency_cm-1": 109, "symmetry": "E2g", "relative_intensity": null, "raman_active": true, "kinetic_energy": "Cu 99%", "motion": "shifts CuO₂ groups"}, {"frequency_cm-1": 114, "symmetry": "E1u (⊥ c)", "relative_intensity": 4, "raman_active": false, "kinetic_energy": "Cu 73%, Lu 27%"}, {"frequency_cm-1": 139, "symmetry": "B2u", "relative_intensity": null, "raman_active": false, "kinetic_energy": "Lu 97%"}, {"frequency_cm-1": 223, "symmetry": "B1g", "relative_intensity": null, "raman_active": false, "kinetic_energy": "Cu 84%, O 16%", "motion": "shifts CuO₂ groups"}, {"frequency_cm-1": 225, "symmetry": "A2u (∥ c)", "relative_intensity": 9, "raman_active": false, "kinetic_energy": "Cu 51%, Lu 35%", "motion": "shifts CuO₂ groups"}, {"frequency_cm-1": 285, "symmetry": "E2u", "relative_intensity": null, "raman_active": false, "kinetic_energy": "O 86%", "motion": "turns CuO₂ groups"}, {"frequency_cm-1": 319, "symmetry": "E1u (⊥ c)", "relative_intensity": 100, "raman_active": false, "kinetic_energy": "O 88%", "motion": "bends CuO₂ groups"}, {"frequency_cm-1": 396, "symmetry": "E1g", "relative_intensity": null, "raman_active": true, "kinetic_energy": "O 100%", "motion": "turns CuO₂ groups"}, {"frequency_cm-1": 416, "symmetry": "E2g", "relative_intensity": null, "raman_active": true, "kinetic_energy": "O 99%", "motion": "bends CuO₂ groups"}, {"frequency_cm-1": 619, "symmetry": "A2u (∥ c)", "relative_intensity": 52, "raman_active": false, "kinetic_energy": "O 74%, Cu 25%", "motion": "stretches Cu–O antisymmetrically"}, {"frequency_cm-1": 668, "symmetry": "B2u", "relative_intensity": null, "raman_active": false, "kinetic_energy": "O 97%", "motion": "stretches Cu–O symmetrically"}, {"frequency_cm-1": 691, "symmetry": "A1g", "relative_intensity": null, "raman_active": true, "kinetic_energy": "O 100%", "motion": "stretches Cu–O symmetrically"}, {"frequency_cm-1": 743, "symmetry": "B1g", "relative_intensity": null, "raman_active": false, "kinetic_energy": "O 84%, Cu 16%", "motion": "stretches Cu–O antisymmetrically"}]}, "structure": {"cell": {"a": 3.427, "c": 11.379}, "sites": [["Lu", "2a", 0, 0, 0], ["Cu", "2c", "1/3", "2/3", 0.25], ["O", "4f", "1/3", "2/3", 0.0905]], "relaxed_in": "r²SCAN", "starting_structure": "a calculated one from the Alexandria database"}, "ground_state": {"method": "r²SCAN", "program": "our DFT code", "energy_above_hull_meV_per_atom": 31, "magnetic_order": "none"}, "notes_on_the_results": {"notes": ["The Born charges, as means over directions and each element's atoms, are 3.88 for Lu, 0.52 for Cu and −2.20 for O. A line's dipole needn't follow from the mean Born charges, since their principal values run from 0.08 to 1.40 for Cu.", "The remaining notes are on the crystal's structure and ground state.", "An estimate puts this formula's other structure higher. It rests on a stored DFT result in VASP's r²SCAN, shifted by a fit to the scale of our DFT code's r²SCAN. Only the shift depends on a structure that a learned potential relaxed."]}, "run_times": {"this_property": ["Our DFT code, r²SCAN DFPT Γ-point phonons, permittivity and Born charges with their ground state (8 atoms, 192 k-points, further k-points of its own for the field's response): 24 s on 16 vCPUs (AMD EPYC)."]}}